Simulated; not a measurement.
{"formula": "Ba2Se3S", "space_group": "P1", "property": "large polarons", "method": {"name": "r²SCAN+rVV10, by Fröhlich's model and Feynman's solution of it, from the band masses, the Born charges and the vibrations at Γ, with the response to a field in r²SCAN", "program": "dft", "known_error": "In our tests on six simple semiconductors and halides, the electrons' coupling lay within 20% of the value that follows from measurements in five (listed by Devreese, arXiv:cond-mat/0004497) and was half of it in CuCl (whose measured phonon we took from memory), and holes, edges of d or f bands and compounds of Pb, Bi or Po weren't tested."}, "notes": ["Spin–orbit coupling is left out. Where an edge is made of the levels of Se, other than s levels, it can change that carrier's mass severalfold, and the other values change with the mass.", "Masses are in electron masses, at the polar phonons' energy from each band edge, and α is the Fröhlich coupling. The model leaves out short-range forces, which can trap a carrier whatever its α.", "Here k is in the reciprocal vectors of the cell that is given.", "The remaining notes are on the crystal's structure and ground state.", "The gap in r²SCAN+rVV10 is typically 20 to 30% too narrow, by our tests."], "caution": "Some of these results are doubtful; see the notes after them.", "values": {"electron_frohlich_coupling": null, "electron_polaron_binding_meV": null, "electron_polaron_mass_m_e": null, "hole_frohlich_coupling": 2.89, "hole_polaron_binding_meV": 54, "hole_polaron_mass_m_e": 2.8, "mean_longitudinal_polar_phonon_meV": 18}, "structure": {"cell": {"a": 4.877, "b": 5.402, "c": 8.501, "alpha": 85.95, "beta": 73.9, "gamma": 63.67}, "sites": [["Ba", "1a", 0, 0, 0], ["Ba", "1a", 0.2397, 0.4988, 0.4918], ["Se", "1a", 0.6194, 0.0321, 0.7171], ["Se", "1a", 0.6194, 0.4638, 0.7746], ["Se", "1a", 0.839, 0.5493, 0.2227], ["S", "1a", 0.3908, 0.9561, 0.2679]], "relaxed_in": "r²SCAN+rVV10", "starting_structure": "a calculated one from the Open Quantum Materials Database"}, "ground_state": {"method": "r²SCAN+rVV10", "program": "dft", "energy_above_hull_meV_per_atom": 24, "magnetic_order": "none"}, "notes_on_the_results": {"notes": ["ε∞ is 6.08 and ε₀ is 10.5, and 1/ε∞ − 1/ε₀, as a mean over directions, is 0.0741. The longitudinal polar modes that screen most lie between 9 and 22 meV.", "Electrons, at a point near k = (0.4, 0.5, 0.32): the conductivity mass is 0.26, and α uses ⟨√m⟩² = 0.65. Summed over the polar modes, α is 1.92, and with a mean phonon of 18 meV the length √(ħ/2mω) is 18.0 Å. The polaron is bound by 35.7 meV, and its mass is 0.55. With the band's anisotropy, the coupling is taken to add to the polaron's mass as α = 3.49 would in a round band. By direction and band, the masses run from about 0.084 to 8.5 or more, so one mass stands for them only roughly. None of these numbers for the electrons counts as a value, since in r²SCAN+rVV10 another valley at the zone-boundary point k = (0, 0.5, −0.5), or a flat stretch of the band, lies within 0.05 eV of their edge, and the model leaves that out.", "Holes, at the zone-boundary point k = (0.5, 0, 0): the conductivity mass is 1.3, and α uses ⟨√m⟩² = 1.7. Summed over the polar modes, α is 2.89, and with a mean phonon of 18 meV the length √(ħ/2mω) is 11.3 Å. The polaron is bound by 53.9 meV, and its mass is 2.8. With the band's anisotropy, the coupling is taken to add to the polaron's mass as α = 3.59 would in a round band. By direction and band, the masses run from about 0.58 to 9.3 or more, so one mass stands for them only roughly.", "With so narrow a calculated gap, ε∞ and a light band's mass can be far off, and the polarons' values with them."]}, "run_times": {"this_property": ["r²SCAN+rVV10 finite-difference Γ-point phonons with their ground state (6 atoms, 140 k-points): 1.7 min on 16 vCPUs (AMD EPYC).", "r²SCAN DFPT permittivity and Born charges with their ground state (6 atoms, 140 k-points, 432-point k-mesh for the density and further k-points of its own for the field's response): 2.1 min on 16 vCPUs (AMD EPYC).", "r²SCAN+rVV10 single point with band energies, 2 runs (6 atoms, 60 k-points): 10 s (bands at 189 k-points) and 24 s (bands at 393 k-points) on 16 vCPUs.", "r²SCAN+rVV10 single point with band energies, 3 runs (6 atoms, 60 k-points): from 12 s (bands at 1 k-point) to 16 s (bands at 22 k-points) on 4 vCPUs (Intel Xeon), summing to 41 s.", "Together these used 72 vCPU-minutes."]}}